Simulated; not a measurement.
{"material": "ZrSi₂ on AlN(000-1)", "family": "contacts to nitride semiconductors", "design": {"semiconductor": "AlN", "face": "(000-1)", "contact": "ZrSi2"}, "name": "ZrSi₂ on AlN(000-1)", "semiconductor": "AlN", "semiconductor_face": "(000-1)", "contact": "ZrSi2", "contact_structure": "C49", "contact_space_group": "Cmcm", "spin": "none, so any magnetic order is left out", "terminating_element": null, "segregated_element": null, "method": "Periodic cells of alternating semiconductor and contact, each with two interfaces and its own orientation of the contact, which takes the strain. The learned potential PET-MAD chose each cell's endings and arrangement. Our DFT code then relaxed all but the semiconductor's middle in r²SCAN (PAW, 480 eV). A barrier joins r²SCAN's Fermi level to the bulk's HSE06 band edges through the electrostatic potential in that middle, with spin–orbit coupling in the valence edge. It is the named face's, and the interface energy is the mean of that face's and the opposite one's. The interface energy is against the bulk semiconductor and the strained contact, whose strain energy is the learned potential's, at the chemical potentials given, which are in the middle of any range that is left free, and against the pure element for any added atoms. That with no reservoir has each cell at the potentials that favour it least, of those that the two crystals allow. A relaxation has settled once its forces are under 0.12 eV/Å and the next step promises under 0.03 eV, or once they are under 0.35 eV/Å and two steps have gained under 0.03 eV.", "check_against_measurements": {"summary": "This method failed its comparison with measurements on such contacts. Against published electron barriers of 13 contacts on GaN and AlN, it was 1.16 eV off (root mean square), though studies of n-type and p-type layers differ by more than that among themselves. Within one study, the difference between two contacts was 1.00 eV off, which is worse than the 0.42 eV of predicting none. AlGaN₂, BN, most compounds and interface energies are unchecked. That comparison came before the search was made to favour stoichiometric faces, and a rerun of most of its cases was still worse than predicting none. The calculated gaps of GaN and AlN are 3.15 and 5.61 eV, against a measured 3.43 (Liu et al., MRS Proceedings) and 6.02 (Physical Review B 82, 075208, 2010). So these values are this method's, and aren't known to be a real contact's.", "properties": {}}, "notes": ["with one cell, the barrier is that of the arrangement found, and another search could give a different one", "on this polar face the barrier is rough, as the potential's slope in the semiconductor's middle is followed in a straight line to the face", "every interface is clean and at 0 K; the search lets the outer 3 to 4 Å of each crystal mix, which for a reactive metal can take up most or all of the contact, as that may be only 11 Å thick", "the search is short and can miss the lowest arrangement, and the barriers have no image lowering or band bending", "the k-mesh is shifted to leave out the zone's centre, so states at a band's very edge aren't sampled; a negative barrier means that the Fermi level lies in the band, and its size is rough", "VASP supplied the band edges' small steps from the k-mesh to the true extrema, and the spin–orbit shift", "in choosing the cells, any more or less N than a stoichiometric face has was priced at whichever end of the semiconductor's range of chemical potentials favours it least", "the search could add or remove outer atoms, so the element that meets the contact needn't be the one that usually ends this face"], "electron_barrier_eV": 2.38, "hole_barrier_eV": 3.22, "hse06_band_gap_eV": 5.61, "interface_energy_J_per_m2": 1.79, "interface_energy_with_no_reservoir_J_per_m2": 2.36, "values_are": "means over the cells", "cells_without_a_result": 0, "barrier_standard_error_eV": 0.27, "barrier_standard_error_is": "from the 0.27 eV by which such a contact's cells usually scatter", "chemical_potentials_against_the_elements_eV": {"Al": -1.63, "N": -1.63, "Zr": -0.99, "Si": -0.5}, "cells": [{"contact_face": "(010)", "contact_strains_percent": [3.5, -0.5], "area_angstrom2": 41.8, "formula": "Al45N45Si30Zr18", "electron_barrier_eV": 2.38, "hole_barrier_eV": 3.22, "interface_energy_J_per_m2": 1.79, "rough_electron_barrier_at_the_opposite_face_eV": 2.12, "k_mesh": [6, 4, 1], "largest_force_eV_per_angstrom": 0.089, "relaxation_settled": true, "thickest_mixed_layer_angstrom": 0.0, "contact_atoms": 48, "contact_atoms_over_3.6_angstrom_from_the_semiconductors": 36, "structure_from_the_learned_potential": {"lattice_angstrom": [[4.659, 2.69, 0.0], [-6.212, 5.38, 0.0], [-3.703, 1.805, 42.63]], "species": ["Zr", "Zr", "Zr", "Si", "Si", "Si", "Si", "Si", "Zr", "Zr", "Zr", "Si", "Al", "Al", "Al", "Al", "Al", "N", "N", "N", "N", "N", "Al", "Al", "Al", "Al", "Al", "N", "N", "N", "N", "N", "Al", "Al", "Al", "Al", "Al", "N", "N", "N", "N", "N", "Al", "Al", "Al", "Al", "Al", "N", "N", "N", "N", "N", "Al", "Al", "Al", "Al", "Al", "N", "N", "N", "N", "N", "Al", "Al", "Al", "Al", "Al", "N", "N", "N", "N", "N", "Al", "Al", "Al", "Al", "Al", "N", "N", "N", "N", "N", "Al", "Al", "Al", "Al", "Al", "N", "N", "N", "N", "N", "Al", "Al", "Al", "Al", "Al", "N", "N", "N", "N", "N", "Zr", "Zr", "Zr", "Si", "Si", "Si", "Si", "Si", "Si", "Zr", "Zr", "Zr", "Si", "Si", "Si", "Si", "Si", "Si", "Zr", "Zr", "Zr", "Si", "Si", "Si", "Si", "Si", "Si", "Zr", "Zr", "Zr", "Si", "Si", "Si", "Si", "Si", "Si"], "cartesian_positions_angstrom": [[-2.617, 5.346, -15.636], [0.947, 4.382, -15.626], [-0.041, 0.821, -15.602], [2.274, 2.193, -14.794], [-1.432, 3.056, -14.775], [-0.204, 6.645, -14.641], [-2.126, 7.131, -13.195], [0.466, 2.702, -13.17], [-1.034, 4.798, -12.705], [2.84, 3.992, -12.679], [-4.481, 5.85, -12.659], [-3.394, 3.451, -12.338], [1.502, 2.685, -10.342], [-1.586, 8.026, -10.34], [-1.576, 2.787, -10.218], [-3.04, 5.299, -10.219], [0.06, 5.41, -10.073], [-4.65, 6.248, -9.826], [3.085, 3.608, -9.822], [-1.553, 6.282, -9.643], [0.012, 3.583, -9.634], [-3.081, 3.595, -9.483], [3.1, 3.594, -7.791], [-4.656, 6.269, -7.791], [-1.561, 6.282, -7.717], [0.003, 3.576, -7.712], [-3.1, 3.589, -7.62], [-0.002, 0.021, -7.225], [1.572, 2.676, -7.221], [-3.119, 5.405, -7.16], [-1.537, 2.666, -7.156], [-0.018, 5.369, -7.15], [-3.113, 5.395, -5.246], [-1.542, 2.674, -5.245], [-0.007, 5.376, -5.24], [0.0, 0.009, -5.277], [1.562, 2.684, -5.276], [1.544, 0.901, -4.693], [-3.101, 3.588, -4.703], [-1.556, 6.287, -4.696], [3.106, 3.575, -4.693], [0.009, 3.579, -4.695], [1.553, 0.897, -2.781], [-3.106, 3.586, -2.781], [-1.553, 6.276, -2.781], [3.106, 3.586, -2.781], [0.0, 3.586, -2.781], [-3.106, 5.38, -2.193], [-1.553, 2.69, -2.193], [0.0, 5.38, -2.193], [0.0, 0.0, -2.193], [1.553, 2.69, -2.193], [-3.106, 5.38, -0.294], [-1.553, 2.69, -0.294], [0.0, 5.38, -0.294], [0.0, 0.0, -0.294], [1.553, 2.69, -0.294], [1.553, 0.897, 0.294], [-3.106, 3.586, 0.294], [-1.553, 6.276, 0.294], [3.106, 3.586, 0.294], [0.0, 3.586, 0.294], [1.553, 0.897, 2.193], [-3.106, 3.586, 2.193], [-1.553, 6.276, 2.193], [3.106, 3.586, 2.193], [0.0, 3.586, 2.193], [-3.106, 5.38, 2.781], [-1.553, 2.69, 2.781], [0.0, 5.38, 2.781], [0.0, 0.0, 2.781], [1.553, 2.69, 2.781], [-3.11, 5.379, 4.674], [-1.549, 2.687, 4.675], [-0.002, 5.375, 4.673], [0.0, 0.004, 4.674], [1.56, 2.693, 4.672], [1.55, 0.905, 5.281], [-3.106, 3.581, 5.271], [-1.557, 6.278, 5.27], [3.109, 3.588, 5.297], [0.006, 3.579, 5.28], [-1.568, 6.277, 7.151], [-3.113, 3.572, 7.152], [0.014, 3.573, 7.166], [1.549, 0.916, 7.168], [3.12, 3.594, 7.192], [-0.023, 5.366, 7.747], [-3.127, 5.366, 7.747], [-1.549, 2.708, 7.791], [-6.192, 5.373, 7.791], [1.576, 2.704, 7.825], [-0.1, 5.335, 9.6], [-3.19, 5.316, 9.601], [-1.551, 2.739, 9.677], [-6.164, 5.356, 9.679], [1.654, 2.75, 9.738], [-3.207, 3.525, 10.251], [-1.656, 6.22, 10.26], [3.25, 3.667, 10.316], [1.583, 0.945, 10.376], [0.052, 3.587, 10.381], [-0.086, 1.756, 12.115], [-2.709, 6.268, 12.239], [0.955, 5.33, 12.241], [-1.439, 3.996, 13.065], [-5.048, 4.864, 13.081], [2.225, 3.108, 13.107], [0.366, 3.513, 14.562], [4.014, 2.63, 14.597], [-3.226, 4.436, 14.595], [1.664, 1.286, 15.376], [-1.948, 2.182, 15.377], [-0.896, 5.775, 15.384], [-0.133, 1.736, 17.514], [-2.721, 6.222, 17.511], [0.905, 5.324, 17.515], [-1.426, 3.977, 17.518], [2.198, 3.082, 17.518], [-5.048, 4.875, 17.522], [0.387, 3.529, 19.647], [4.009, 2.631, 19.646], [-3.236, 4.426, 19.647], [-1.942, 2.186, 20.432], [1.68, 1.288, 20.433], [-0.908, 5.771, 20.432], [-0.129, 1.737, 21.97], [-2.72, 6.218, 21.969], [0.906, 5.324, 21.967], [2.202, 3.083, 22.742], [-5.05, 4.871, 22.747], [-1.422, 3.978, 22.746], [4.01, 2.635, 24.886], [-3.241, 4.421, 24.881], [0.403, 3.543, 24.882], [-1.938, 2.185, 24.896], [1.682, 1.291, 24.888], [-0.907, 5.77, 24.898]]}, "structure_relaxed_in_r2scan": {"lattice_angstrom": [[4.659, 2.69, 0.0], [-6.212, 5.38, 0.0], [-3.607, 1.868, 42.718]], "species": ["Zr", "Zr", "Zr", "Si", "Si", "Si", "Si", "Si", "Zr", "Zr", "Zr", "Si", "Al", "Al", "Al", "Al", "Al", "N", "N", "N", "N", "N", "Al", "Al", "Al", "Al", "Al", "N", "N", "N", "N", "N", "Al", "Al", "Al", "Al", "Al", "N", "N", "N", "N", "N", "Al", "Al", "Al", "Al", "Al", "N", "N", "N", "N", "N", "Al", "Al", "Al", "Al", "Al", "N", "N", "N", "N", "N", "Al", "Al", "Al", "Al", "Al", "N", "N", "N", "N", "N", "Al", "Al", "Al", "Al", "Al", "N", "N", "N", "N", "N", "Al", "Al", "Al", "Al", "Al", "N", "N", "N", "N", "N", "Al", "Al", "Al", "Al", "Al", "N", "N", "N", "N", "N", "Zr", "Zr", "Zr", "Si", "Si", "Si", "Si", "Si", "Si", "Zr", "Zr", "Zr", "Si", "Si", "Si", "Si", "Si", "Si", "Zr", "Zr", "Zr", "Si", "Si", "Si", "Si", "Si", "Si", "Zr", "Zr", "Zr", "Si", "Si", "Si", "Si", "Si", "Si"], "cartesian_positions_angstrom": [[-2.713, 5.288, -15.698], [0.874, 4.343, -15.706], [-0.131, 0.773, -15.672], [2.197, 2.142, -14.862], [-1.525, 3.003, -14.829], [-0.291, 6.604, -14.733], [-2.181, 7.086, -13.27], [0.384, 2.636, -13.316], [-1.085, 4.758, -12.788], [2.761, 3.927, -12.733], [-4.522, 5.809, -12.719], [-3.407, 3.412, -12.597], [1.502, 2.674, -10.348], [-1.598, 8.027, -10.35], [-1.569, 2.819, -10.274], [-3.007, 5.296, -10.269], [0.021, 5.4, -10.19], [-4.646, 6.233, -9.812], [3.081, 3.623, -9.807], [-1.562, 6.303, -9.61], [0.024, 3.573, -9.616], [-3.112, 3.58, -9.528], [3.1, 3.601, -7.824], [-4.653, 6.262, -7.825], [-1.56, 6.284, -7.73], [0.005, 3.577, -7.734], [-3.113, 3.582, -7.681], [-0.004, 0.027, -7.204], [1.576, 2.672, -7.208], [-3.12, 5.392, -7.156], [-1.547, 2.674, -7.156], [-0.017, 5.369, -7.136], [-3.115, 5.388, -5.261], [-1.548, 2.678, -5.261], [-0.006, 5.377, -5.249], [-0.001, 0.012, -5.286], [1.562, 2.683, -5.287], [1.547, 0.9, -4.681], [-3.102, 3.588, -4.683], [-1.558, 6.286, -4.685], [3.105, 3.579, -4.681], [0.006, 3.579, -4.684], [1.553, 0.897, -2.781], [-3.106, 3.586, -2.781], [-1.553, 6.276, -2.781], [3.106, 3.586, -2.781], [0.0, 3.586, -2.781], [-3.106, 5.38, -2.193], [-1.553, 2.69, -2.193], [0.0, 5.38, -2.193], [0.0, 0.0, -2.193], [1.553, 2.69, -2.193], [-3.106, 5.38, -0.294], [-1.553, 2.69, -0.294], [0.0, 5.38, -0.294], [0.0, 0.0, -0.294], [1.553, 2.69, -0.294], [1.553, 0.897, 0.294], [-3.106, 3.586, 0.294], [-1.553, 6.276, 0.294], [3.106, 3.586, 0.294], [0.0, 3.586, 0.294], [1.553, 0.897, 2.193], [-3.106, 3.586, 2.193], [-1.553, 6.276, 2.193], [3.106, 3.586, 2.193], [0.0, 3.586, 2.193], [-3.106, 5.38, 2.781], [-1.553, 2.69, 2.781], [0.0, 5.38, 2.781], [0.0, 0.0, 2.781], [1.553, 2.69, 2.781], [-3.11, 5.378, 4.681], [-1.551, 2.688, 4.682], [-0.004, 5.376, 4.68], [-0.001, 0.002, 4.682], [1.559, 2.693, 4.68], [1.551, 0.904, 5.269], [-3.109, 3.581, 5.264], [-1.558, 6.276, 5.264], [3.11, 3.589, 5.283], [0.004, 3.581, 5.27], [-1.568, 6.274, 7.161], [-3.116, 3.573, 7.161], [0.012, 3.576, 7.17], [1.55, 0.914, 7.169], [3.122, 3.595, 7.193], [-0.023, 5.366, 7.736], [-3.129, 5.365, 7.73], [-1.55, 2.709, 7.767], [-6.191, 5.372, 7.762], [1.575, 2.704, 7.788], [-0.093, 5.337, 9.614], [-3.185, 5.327, 9.608], [-1.549, 2.736, 9.675], [-6.164, 5.361, 9.671], [1.654, 2.747, 9.718], [-3.198, 3.53, 10.226], [-1.651, 6.23, 10.22], [3.243, 3.659, 10.265], [1.58, 0.951, 10.322], [0.057, 3.578, 10.33], [-0.062, 1.773, 12.11], [-2.666, 6.301, 12.254], [1.023, 5.362, 12.26], [-1.388, 4.018, 13.048], [-5.019, 4.887, 13.061], [2.246, 3.128, 13.113], [0.38, 3.533, 14.558], [4.029, 2.637, 14.577], [-3.203, 4.446, 14.564], [1.679, 1.303, 15.382], [-1.942, 2.204, 15.39], [-0.89, 5.794, 15.394], [-0.119, 1.748, 17.504], [-2.706, 6.232, 17.506], [0.922, 5.337, 17.511], [-1.419, 3.986, 17.521], [2.202, 3.091, 17.52], [-5.04, 4.884, 17.521], [0.395, 3.543, 19.648], [4.016, 2.645, 19.644], [-3.23, 4.442, 19.648], [-1.935, 2.2, 20.46], [1.688, 1.3, 20.46], [-0.902, 5.786, 20.461], [-0.122, 1.75, 21.982], [-2.711, 6.231, 21.986], [0.913, 5.337, 21.985], [2.209, 3.096, 22.762], [-5.04, 4.889, 22.766], [-1.415, 3.991, 22.767], [4.017, 2.646, 24.909], [-3.233, 4.439, 24.91], [0.405, 3.549, 24.908], [-1.935, 2.194, 24.928], [1.683, 1.306, 24.916], [-0.899, 5.784, 24.923]]}}], "notes_on_the_results": {"notes": ["the search could add or remove atoms at the chemical potentials given, as if from a reservoir, and the interface energy includes what that gained; had the two crystals been their only source, with pure elements left over, the same cells would give 2.36 J/m², or less if those elements reacted in turn"]}, "run_times": ["structure search with the learned potential PET-MAD (138 atoms): 666 s on 16 vCPUs (AMD EPYC).", "r²SCAN relaxation in our DFT code (138 atoms): 481 s on 16 vCPUs (Intel Xeon).", "r²SCAN single point in our DFT code (138 atoms): 415 s on 16 vCPUs (Intel Xeon)."]}